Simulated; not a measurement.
{"formula": "La2YAs2", "space_group": "P4/mbm", "property": "orbital make-up of the electronic states", "method": {"name": "r²SCAN+rVV10, with Löwdin's projections of the states", "program": "our DFT code", "known_error": "In our tests on 61 crystals, our DFT code and VASP agreed within 0.05 eV on a centre and 1 point on a share nine times in ten, but another choice of orbitals often changes a share by 10 to 60% of itself, and typically moves a centre by 0.1 eV, or by 0.3 for an early metal's d and 0.7 for a metal's p."}, "notes": ["Our DFT code projects the states on free atoms' orbitals, made orthogonal by Löwdin's method, and our own script averages over energy, so counts and shares are approximate.", "A shell's centre is the mean energy of the middle 80% of its filled states, over all its element's atoms, and its marks are the means around their 10% and 90% points. Its count includes its share of the bonds, so a formally empty shell has one too.", "Energies are from the Fermi level, and states are counted down to −12 eV, or −17 for La 5d, Y 4d, As 4s and As 4p. A shell may have gaps between its marks, so its centre is a mean and needn't be a level. Weight in a distant band can pull a mark far out, and the centre too.", "Densities of states are of both spins, and are converged to about 5%, except beside narrow peaks and in dips. Those at the Fermi level are averaged over about 0.1 eV, so beside a steep edge they take in its tail.", "The rest of the states lies in shells that aren't named, such as most elements' outer s, or in no orbital, as between the atoms. Most metals' empty p shells aren't projected on, so their neighbours' counts and shares take in part of that weight.", "The d shells of La and Y are wide enough to take in part of the neighbours' states, so their weight in the filled states and at the Fermi level can be too high.", "The f shell of La is empty in the free atom, so its count is mixed in from other states, and its weight in the filled states and at the Fermi level depends much on the projection."], "caution": "The crystal's structure or ground state is in some doubt; see the notes after the results.", "values": {"filled_shells": {"La 5d": {"electrons_per_atom": 2.2, "centre_eV": null, "lower_mark_eV": null, "upper_mark_eV": -0.3}, "La 4f": {"electrons_per_atom": 0.2, "centre_eV": -2.08, "lower_mark_eV": -4.9, "upper_mark_eV": -0.2}, "Y 4d": {"electrons_per_atom": 1.8, "centre_eV": -1.97, "lower_mark_eV": null, "upper_mark_eV": -0.2}, "As 4s": {"electrons_per_atom": 1.5, "centre_eV": -10.93, "lower_mark_eV": -11.3, "upper_mark_eV": -10.6}, "As 4p": {"electrons_per_atom": 3.7, "centre_eV": -3.04, "lower_mark_eV": -4.1, "upper_mark_eV": -2.0}}, "states_at_the_fermi_level_per_eV_per_atom": 0.76, "mean_states_per_eV_per_atom_in_ranges_from_the_fermi_level": {"−1.5 to 0 eV": 0.38, "−0.3 to 0 eV": 0.59, "0 to 0.3 eV": 0.92, "0 to 1.5 eV": 1.04}, "shares_at_the_fermi_level_percent": {"La 5d": 52, "Y 4d": 30, "La 4f": 5, "As 4p": 4, "As 4s": 1, "the rest": 7}, "states_at_the_fermi_level_per_eV_per_atom_of_its_element": {"La 5d": 0.99, "La 4f": 0.1, "Y 4d": 1.15, "As 4s": 0.01, "As 4p": 0.08}}, "structure": {"cell": {"a": 8.034, "c": 4.201}, "sites": [["La", "4g", 0.1488, 0.6488, 0], ["Y", "2b", 0, 0, 0.5], ["As", "4h", 0.3404, 0.8404, 0.5]], "relaxed_in": "r²SCAN+rVV10", "starting_structure": "a calculated one from the Alexandria database"}, "ground_state": {"method": "r²SCAN+rVV10", "program": "our DFT code", "energy_above_hull_meV_per_atom": 24, "magnetic_order": "ferromagnetic", "kind_of_order_is_decided_in_this_method": false}, "notes_on_the_results": {"notes": ["Part of La 5d lies far down, among the s bands, which pull its lower mark down to −7.4 eV, and can pull its centre too, which comes out at −2.50 eV, so neither is given as a value.", "Part of Y 4d lies far down, among the s bands, which pull its lower mark down to −6.4 eV, so that isn't given as a value.", "Within 1.5 eV of the Fermi level the density of states, per eV and atom and averaged over about 0.1 eV, is highest (1.52) at the upper end of that range. Within 1.5 eV of the Fermi level it is lowest (0.18) at the lower end of that range.", "The remaining notes are on the crystal's structure and ground state.", "The magnetic order is undecided, since the lowest states are too close to rank with confidence. DFT often gives a metal weak moments that the real one lacks, so this one's may not be real."]}, "run_times": {"this_property": ["Our DFT code, r²SCAN+rVV10 single point with density of states, 2 runs (10 atoms, 1,024-point k-mesh for the density of states, spin-polarised): 73 s (225 k-points) and 92 s (637 k-points) on 16 vCPUs (AMD EPYC)."]}}